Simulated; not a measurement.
{"formula": "CsRbSnCl6", "space_group": "P312", "property": "spin–orbit splittings at the band edges", "method": {"name": "r²SCAN with spin–orbit coupling", "program": "dft", "known_error": "In our tests on 11 semiconductors with no atom heavier than tellurium, r²SCAN's split-off energies were typically 5% under the measured ones (in Carrier and Wei, arXiv:cond-mat/0403409), while its gaps are usually too narrow, and its spin splittings have had only one test against measurement (Sakano et al., arXiv:1205.3005)."}, "notes": ["The bands, and so the gap, were made self-consistent with spin–orbit coupling, with no atom moved.", "Coordinates of k are in the reciprocal axes of the conventional cell.", "The remaining notes are on the crystal's structure and ground state.", "The gap of a halide in r²SCAN+rVV10 is typically 25 to 35% too narrow, by our tests."], "structure": {"cell": {"a": 7.746, "c": 6.452}, "sites": [["Cs", "1a", 0, 0, 0], ["Rb", "1d", "1/3", "2/3", 0.5], ["Sn", "1f", "2/3", "1/3", 0.5], ["Cl", "6l", 0.4102, 0.0741, 0.7204]], "relaxed_in": "r²SCAN+rVV10", "starting_structure": "a calculated one from the Alexandria database"}, "values": {"r²SCAN_gap_without_the_coupling_eV": 3.53, "r²SCAN_gap_with_the_coupling_eV": 3.52, "valence_top_at": "near k = (0.67, −0.33, 0.25)", "conduction_bottom_at": "Γ", "valence_spin_splitting_meV": 25, "conduction_spin_splitting_meV": 0, "conduction_spin_splitting_coefficient_α_eV_Å": "under 0.05"}, "ground_state": {"method": "r²SCAN+rVV10", "program": "dft", "energy_above_hull_meV_per_atom": 122, "magnetic_order": "none"}, "notes_on_the_results": {"notes": ["Without the coupling, neither edge is a threefold level that lies clear of the other bands, so no split-off energy is given.", "Spins at the valence edge: the band's two branches lie 25 meV apart, with their spins along [0 0 1]. The edge is a valley away from the k-points at which time reversal makes them meet, so it has no linear coefficient.", "Spins at the conduction edge: the band's two branches lie within 1 meV of each other. Near Γ they have no splitting that is linear in k, or one with a coefficient under 0.05 eV Å."]}, "run_times": {"this_property": ["r²SCAN single point, 2 runs (9 atoms): 8 s (36 k-points) and 15 s (150 k-points) on 4 vCPUs (Intel Xeon).", "r²SCAN single point with band energies, 2 runs (9 atoms, 36 k-points): 9 s (bands at 14 k-points) and 22 s (bands at 45 k-points) on 4 vCPUs (Intel Xeon).", "r²SCAN+SOC single point with band energies (9 atoms, 36 k-points, with a search for the band edges over many further k-points): 25 s on 16 vCPUs (Intel Xeon).", "Together these used 10 vCPU-minutes."]}}